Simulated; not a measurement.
{"formula": "K4AgNp3O12", "space_group": "Im-3m", "property": "magnetic ground state among collinear orders", "method": {"name": "r²SCAN+U (U = 1 eV on Np)", "program": "dft", "known_error": "Our tests don't give its error for the magnetic order of a compound of Np or Pu, and it can choose the wrong order, or give one to a crystal that really has none."}, "notes": ["The moments are spins alone, and a site's is that within a sphere whose radius is about 0.4 of its atom's shortest bond.", "The values with spin–orbit coupling rest on a further run, with no atom moved and the spins started along c. All the others leave it out. A small change in an actinide's spin doesn't show that the coupling matters little.", "The moments on neptunium are the spins alone, without the orbital moment, which opposes the spin and is usually as large or larger. The real moments on neptunium, and their order, may be quite different, or they may vanish."], "caution": "Some of these results are doubtful; see the notes after them.", "values": {"magnetic_order": "antiferromagnetic", "kind_of_order_is_decided_in_this_method": true, "net_moment_μB_per_formula_unit": 0.0, "site_moments_μB": {"Ag": [0.27, -0.27], "Np": [1.05, -1.05]}, "with_spin_orbit": {"sizes_of_spin_moments_μB": {"Ag": 0.24, "Np": 0.98}}, "without_it_on_the_same_k_points": {"sizes_of_spin_moments_μB": {"Ag": 0.27, "Np": 1.05}}, "list_of_orders": [{"order": "the ground state's order (spins opposed in all of the Np–Np pairs at 4.26 Å)", "energy_meV_per_magnetic_atom": -18.5}, {"order": "parallel spins", "energy_meV_per_magnetic_atom": 0}, {"order": "spins opposed in 2/3 of the Np–Np pairs at 4.26 Å", "energy_meV_per_magnetic_atom": 7.1}, {"order": "spins opposed in 1/3 of the Np–Np pairs at 4.26 Å", "energy_meV_per_magnetic_atom": 17.7}]}, "structure": {"cell": {"a": 8.516}, "sites": [["K", "8c", 0.25, 0.25, 0.25], ["Ag", "2a", 0, 0, 0], ["Np", "6b", 0, 0.5, 0.5], ["O", "12d", 0.25, 0, 0.5], ["O", "12e", 0.275, 0, 0]], "relaxed_in": "r²SCAN+U (U = 1 eV on Np)", "starting_structure": "a calculated one from the Alexandria database"}, "ground_state": {"method": "r²SCAN+U", "program": "dft", "energy_above_hull_meV_per_atom": 15}, "notes_on_the_results": {"notes": ["By their coarse meshes of k-points, the list's energies can be several meV off.", "Spins are opposed in all of the Np–Np pairs at 4.26 Å and in none at 6.02 Å. The spins form alternating (111) layers, 2.5 Å apart. The pairs that O bridges at over 140° are Ag–O–Np at 4.26 Å (180°), all parallel; and Np–O–Np at 4.26 Å (180°), all opposed.", "This is the lowest state found from five collinear starts. The list's distances and energies, per Np, are from rougher runs with fewer k-points, on the structure relaxed from parallel spins. With the full k-points, and relaxed only where that promised a gain, this state lies 18.6 meV per Np below parallel spins. Relaxing this order promised next to no gain, so its structure is the one to which the parallel start relaxed. The list leaves out the state without moments, which lies at +640.", "The electrons with a U may settle in several states, and this is the lowest that a search found in this cell.", "The ground state's Fermi level lies about 0.2 eV below a gap of about 1.5 eV, with 2 holes between them for every 40 atoms. A functional without exact exchange, or a high symmetry, can spread out a carrier that the real crystal traps.", "The crystal comes out as a metal with its U, which suits insulators: a U favours moments, and an order of charges or orbitals that would open a gap can be missed."]}}